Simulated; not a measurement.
{"formula": "Sc3MgAg4", "space_group": "P4/mmm", "property": "Bader charges", "method": {"name": "r²SCAN, with Bader's analysis of the density", "program": "our DFT code", "known_error": "In our tests on over 100 crystals, our DFT code's and VASP's mean charges of an element differed by 0.01 e in the median, and by about 0.3 e at most, in perchlorates, where our DFT code's match a calculation with all the electrons."}, "notes": ["A Bader charge is not an oxidation state: in a salt it's usually smaller, and in an alloy it also counts how the atoms share the space.", "Our own script averages the atoms' charges, and gives any maximum of the density on a bond between two like atoms of a non-metal or metalloid to those atoms.", "Electrons between the atoms, as in an electride, count as an atom's unless the density has a maximum there."], "structure": {"cell": {"a": 3.39, "c": 13.579}, "sites": [["Sc", "1a", 0, 0, 0], ["Sc", "2g", 0, 0, 0.2537], ["Mg", "1b", 0, 0, 0.5], ["Ag", "2h", 0.5, 0.5, 0.128], ["Ag", "2h", 0.5, 0.5, 0.3783]], "relaxed_in": "r²SCAN", "starting_structure": "a calculated one from the Alexandria database"}, "values": {"mean_charges_e": {"Sc": 1.55, "Mg": 1.52, "Ag": -1.54}, "mean_basin_volumes_Å3": {"Sc": 12.0, "Mg": 6.7, "Ag": 28.3}}, "ground_state": {"method": "r²SCAN", "program": "our DFT code", "energy_above_hull_meV_per_atom": 12, "magnetic_order": "none"}, "run_times": {"this_property": ["Our DFT code, r²SCAN single point with Bader charges (8 atoms, 576 k-points): 18 s on 4 vCPUs (AMD EPYC)."]}}